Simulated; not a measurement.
{"subject": "A step of wet etching: the Si–Ge bond of Si(GeH₃)₂(OH)–GeH₃, attacked in water by HO₂⁻, as an oxidant, with 3 further water molecules", "context": "The cluster is a free molecule that stands for one site of SiGe, with no lattice to hold it. The etchant is met in the SC-1 clean. Clusters and etchants are crossed systematically, so this needn't be a workable etch, and one step's rate isn't a film's etch rate.", "cluster_smiles": "O[Si:1]([GeH3])([GeH3])[GeH3:2]", "etchant_smiles": "[O-:3][OH:4]", "numbered_atoms": "1 is the centre, 2 leaves it, and 3 or an atom like it attacks, and parts from 4. Protons on N, O, S and halogens are free to move, so the names are of the starting forms.", "total_charge": -1, "method": {"search": "A learned potential (OrbMol-v2), with a correction for the solvent that we fitted to DFT, searched at random for the complexes, intermediates and saddles, with protons passing directly or by way of the other molecules. It kept only paths on which the named etchant breaks the named bond, though a water may bind the centre too, and which leave the cluster's other bonds whole. So an attack by another of the molecules, on another bond or on a capping group may be faster. Most of that search ran on a quicker network that we taught to copy the potential, which then refined the lowest. All structures are closed shells, so no path by way of radicals, or of the solid's own electrons and holes, was searched.", "structures_and_vibrations": "B3LYP-D4 in PySCF, in a C-PCM continuum of water with SMD's radii (but at least 2 Å for metals), then converged the lowest candidates, followed each saddle downhill to both its ends by relaxations in short steps, and gave the vibrations, by differences of its forces. Its basis is def2-SVP on H to F, and def2-TZVP on heavier atoms without the main groups' f functions, with diffuse functions on N, chalcogens and halogens. Every structure, vibration and energy here is from DFT or beyond. ", "energies": "Final energies are single points by PySCF, in the def2-TZVPD basis with density fitting, in SMD's continuum of water at 25 °C, with SMD18's radii for Br and I and at least 2 Å for each metal. Elements past Kr have def2's scalar-relativistic core potentials, and there is no other relativity, no spin–orbit coupling and no counterpoise correction. The second continuum is C-PCM, with 1.2 times the van der Waals radii (1.32 Å for H, and at least 2.4 Å for metals) and no surface tensions. The values in a vacuum are on the same structures. There most ions with two or more negative charges don't bind their last electrons, which only the basis holds in. CCSD(T) is a composite estimate of its basis limit in a vacuum, with ωB97M-V's solvation energy added: Hartree–Fock in quadruple zeta, MP2's correlation extrapolated from triple and quadruple zeta (both by PySCF), and Psi4's DLPNO-CCSD(T) less its local MP2 in triple zeta, with its normal cut-offs, but for a tight one on pairs and looser ones on triples. The bases are jun-cc-pV(n+d)Z for H, B to F and Al to Cl, cc-pwCVnZ for the d block, and aug-cc-pwCVnZ less its highest diffuse shell for the heavier p block, with core potentials from Cu on. The d block's outer cores and the heavier p block's d shells are correlated, and other cores are frozen. On 14 small reactions of ours, the local approximation was 0.014 eV (0.6% of their mean size) from canonical CCSD(T) on average, and at most 0.04 eV (3%), and bound every complex a little too weakly.", "charges_and_bond_orders": "Charges, Wiberg's bond orders (both in intrinsic atomic orbitals) and frontier levels are ωB97M-V's in SMD. Atoms are numbered by their lines in that point's own structure, and angles are in degrees.", "free_energies": "A free energy adds to each method's energy the zero-point and thermal terms of a rigid rotor and harmonic oscillator, with Grimme's free-rotor entropy for soft modes, at 1 mol/L. Each state is the lowest arrangement that was found for it, with no symmetry number or entropy of conformers, so values are for one bond. Changes of conformer and of hydrogen bonds, the moves of protons away from an intermediate's centre or within the reactants' and products' complexes, and a metal's uptake of water are all taken to be fast.", "barriers_and_rates": "The barrier is the largest rise in free energy along the path, from the separate reactants, their complex, or any intermediate that is reached before that rise's top. B3LYP-D4, with estimated thermal terms, judges which minima off the path are so reached. But where such a minimum seemed deep enough to raise the barrier, and its way in lay within about 30 kJ/mol of that top, ωB97M-V at 25 °C settles it for all methods. Every method's barrier is along the path that is lowest by ωB97M-V, which needn't be its own lowest. Rates are Eyring's, with no tunnelling or recrossing. The continuum is that of pure water at 25 °C at every temperature, which is a rough stand-in for a hot or concentrated bath, and its own entropy is counted in the energy. Bringing molecules together costs a gas's entropy here, so a barrier from the separate reactants probably grows too fast with temperature, by roughly 15 kJ/mol in 100 K, and these rates give no reliable activation energy."}, "known_errors": "These calculations missed their check against measurements, in every method. On 31 measured rates of molecules in water, ωB97M-V's barriers are 13 kJ/mol (17%) off on average, which is over a hundredfold in rate. It orders 49 of 53 clearly different pairs of molecules' rates rightly, but its differences are about as far off as the measured ones are large. Against 19 etch rates of Si, Ge and their compounds, each taken as one site's barrier, it's 27 kJ/mol (30%) off, and orders only 16 of 21 clear pairs rightly, so it doesn't predict selectivities. Its 22 activation energies are 30 kJ/mol (51%) too low on average. No molecule tested an oxidation, fluoride's attack on Si, or any bond of Si or Ge but Si–O, and nothing tested HfO₂, ZrO₂, a low-k film or any III–V compound but AlN. For bonds of Ge, ωB97M-V rightly makes SiGe slower than Si in TMAH, but with a barrier 40 kJ/mol (46%) too high. That of Ge in H₂O₂ is 57 (83%) too high, which wrongly makes it slower than Si there, though it really etches far faster. In our oxidations by peroxides, ωB97M-V is on average 14 kJ/mol (about 12% of the barrier) above CCSD(T) at 100 highest saddles whose O–O is over 1.7 Å, by up to 49, but on average level with it at 292 shorter ones. So a barrier with a long O–O is probably too high, and its choice between two mechanisms with unlike O–O lengths is unreliable. The products' complex is the lowest oxidised form that was found, which may lie further steps beyond the last saddle. In our own tests, three new searches in place of the one, with an earlier and less thorough way of following them up, moved 102 barriers by 4 kJ/mol (6%) on average, 13 of them by over 10, and by at most 26. Converging and vibrating the structures again in a triple-zeta basis on every atom moved 21 smaller cases' barriers by 1.2 kJ/mol (1.4%) on average, and by at most 4. The forces leave out the grid's response. Adding it, on a finer grid, moved 34 structures' free energies by 0.3 kJ/mol on average (0.4% of a typical barrier), and by at most 3.", "separate_reactants": {"about": "The zero of every level is the cluster alone at 1 mol/L, and the etchant together with its waters at 1 mol/L, each in the continuum. The etchant's waters are arranged as in a further search, for forms with fewer hydrogen bonds, whose softer vibrations lower the free energy. ", "cluster": {"centre": "Si2", "centre's_charge": 0.64, "centre's_neighbours": [{"atoms": "Si2–Ge5", "group": "GeH₃, which leaves", "length_ang": 2.399, "bond_order": 0.94, "charge": 0.19}, {"atoms": "Si2–O1", "group": "OH", "length_ang": 1.68, "bond_order": 0.74, "charge": -0.9, "hydrogen_bonds_accepted": 0, "angle_from_the_leaving_atom": 111}, {"atoms": "Si2–Ge3", "group": "GeH₃", "length_ang": 2.399, "bond_order": 0.94, "charge": 0.19, "angle_from_the_leaving_atom": 109}, {"atoms": "Si2–Ge4", "group": "GeH₃", "length_ang": 2.391, "bond_order": 0.97, "charge": 0.22, "angle_from_the_leaving_atom": 110}], "highest_filled_eV": -9.041, "lowest_empty_eV": 0.87}, "etchant_with_its_waters": {"molecules": "HO₂⁻ + 3 H₂O", "highest_filled_eV": -8.871, "imaginary_modes_counted_as_real_per_cm": ["54i"]}}, "mechanism": "oxidation in several steps", "lowest_path_found": [{"point": "the reactants' complex", "molecules": "Ge₃SiH₉O⁻ + H₂O₂ + 3 H₂O", "free_energy_at_25_C_kJ_per_mol": {"ωB97M-V": -1.8, "PBE0-D3(BJ)": -6.3, "r²SCAN-D4": -9.1, "LC-ωPBE-D3(BJ)": 0.3, "ωB97M-V in C-PCM": -7.7}, "energy_without_thermal_terms_by_ωB97M-V_kJ_per_mol": -74.8, "centre": "Si2", "centre's_charge": 0.68, "centre's_neighbours": [{"atoms": "Si2–Ge5", "group": "GeH₃, which leaves", "length_ang": 2.404, "bond_order": 0.92, "charge": 0.16}, {"atoms": "Si2–O1", "group": "O", "length_ang": 1.622, "bond_order": 0.89, "charge": -1.0, "hydrogen_bonds_accepted": 3, "angle_from_the_leaving_atom": 112}, {"atoms": "Si2–Ge3", "group": "GeH₃", "length_ang": 2.406, "bond_order": 0.92, "charge": 0.16, "angle_from_the_leaving_atom": 107}, {"atoms": "Si2–Ge4", "group": "GeH₃", "length_ang": 2.407, "bond_order": 0.92, "charge": 0.15, "angle_from_the_leaving_atom": 107}]}, {"point": "saddle 1", "what": "Between the two ends of its descents, Si2–O6 forms.", "unstable_mode_per_cm": "93i", "that_mode_mostly_changes": ["Si2–O6"], "free_energy_at_25_C_kJ_per_mol": {"ωB97M-V": 35.1, "PBE0-D3(BJ)": 41.0, "r²SCAN-D4": 33.3, "LC-ωPBE-D3(BJ)": 44.4, "ωB97M-V in C-PCM": 26.4}, "energy_without_thermal_terms_by_ωB97M-V_kJ_per_mol": -43.9, "centre": "Si2", "centre's_charge": 0.7, "centre's_neighbours": [{"atoms": "Si2–Ge5", "group": "GeH₃, which leaves", "length_ang": 2.398, "bond_order": 0.92, "charge": 0.17}, {"atoms": "Si2–O1", "group": "OH", "length_ang": 1.685, "bond_order": 0.73, "charge": -0.88, "hydrogen_bonds_accepted": 1, "angle_from_the_leaving_atom": 122}, {"atoms": "Si2–Ge3", "group": "GeH₃", "length_ang": 2.394, "bond_order": 0.93, "charge": 0.2, "angle_from_the_leaving_atom": 113}, {"atoms": "Si2–Ge4", "group": "GeH₃", "length_ang": 2.43, "bond_order": 0.88, "charge": 0.12, "angle_from_the_leaving_atom": 101}, {"atoms": "Si2–O6", "group": "O(O)", "length_ang": 2.401, "bond_order": 0.16, "charge": -0.54, "hydrogen_bonds_accepted": 2, "angle_from_the_leaving_atom": 80}]}, {"point": "intermediate 1", "what": "an adduct", "molecules": "Ge₃SiH₁₁O₃⁻ + 3 H₂O", "free_energy_at_25_C_kJ_per_mol": {"ωB97M-V": 13.7, "PBE0-D3(BJ)": 19.2, "r²SCAN-D4": 8.1, "LC-ωPBE-D3(BJ)": 32.8, "ωB97M-V in C-PCM": -5.7}, "energy_without_thermal_terms_by_ωB97M-V_kJ_per_mol": -64.6, "centre": "Si2", "centre's_charge": 0.9, "centre's_neighbours": [{"atoms": "Si2–Ge5", "group": "GeH₃, which leaves", "length_ang": 2.425, "bond_order": 0.85, "charge": 0.12}, {"atoms": "Si2–O1", "group": "OH", "length_ang": 1.692, "bond_order": 0.7, "charge": -0.92, "hydrogen_bonds_accepted": 0, "angle_from_the_leaving_atom": 124}, {"atoms": "Si2–Ge3", "group": "GeH₃", "length_ang": 2.559, "bond_order": 0.69, "charge": -0.02, "angle_from_the_leaving_atom": 90}, {"atoms": "Si2–Ge4", "group": "GeH₃", "length_ang": 2.41, "bond_order": 0.88, "charge": 0.12, "angle_from_the_leaving_atom": 116}, {"atoms": "Si2–O6", "group": "O(O)", "length_ang": 1.838, "bond_order": 0.47, "charge": -0.55, "hydrogen_bonds_accepted": 1, "angle_from_the_leaving_atom": 85}]}, {"point": "saddle 2", "what": "Between the two ends of its descents, Ge5–O6 forms, Si2–Ge5 breaks, O6–O7 breaks and H11 moves from O1 to O7.", "unstable_mode_per_cm": "403i", "that_mode_mostly_changes": ["O6–O7", "Ge5–O6"], "free_energy_at_25_C_kJ_per_mol": {"ωB97M-V": 30.7, "PBE0-D3(BJ)": 21.5, "r²SCAN-D4": -5.6, "LC-ωPBE-D3(BJ)": 57.9, "ωB97M-V in C-PCM": 14.8}, "energy_without_thermal_terms_by_ωB97M-V_kJ_per_mol": -45.0, "centre": "Si2", "centre's_charge": 0.93, "centre's_neighbours": [{"atoms": "Si2–Ge5", "group": "GeH₃, which leaves", "length_ang": 2.6, "bond_order": 0.58, "charge": 0.07}, {"atoms": "Si2–O1", "group": "OH", "length_ang": 1.734, "bond_order": 0.59, "charge": -0.91, "hydrogen_bonds_accepted": 1, "angle_from_the_leaving_atom": 162}, {"atoms": "Si2–Ge3", "group": "GeH₃", "length_ang": 2.404, "bond_order": 0.89, "charge": 0.13, "angle_from_the_leaving_atom": 93}, {"atoms": "Si2–Ge4", "group": "GeH₃", "length_ang": 2.419, "bond_order": 0.87, "charge": 0.12, "angle_from_the_leaving_atom": 90}, {"atoms": "Si2–O6", "group": "O(O)", "length_ang": 1.73, "bond_order": 0.64, "charge": -0.58, "hydrogen_bonds_accepted": 0, "angle_from_the_leaving_atom": 69}], "other_changing_bonds": [{"atoms": "Ge5–O6", "length_ang": 2.542, "bond_order": 0.16}, {"atoms": "O6–O7", "length_ang": 1.614, "bond_order": 0.82}]}, {"point": "the products' complex", "molecules": "Ge₃SiH₉O₂⁻ + 4 H₂O", "free_energy_at_25_C_kJ_per_mol": {"ωB97M-V": -436.3, "PBE0-D3(BJ)": -417.9, "r²SCAN-D4": -431.7, "LC-ωPBE-D3(BJ)": -425.4, "ωB97M-V in C-PCM": -440.7}, "energy_without_thermal_terms_by_ωB97M-V_kJ_per_mol": -515.9, "centre": "Si2", "centre's_charge": 1.17, "centre's_neighbours": [{"atoms": "Si2–Ge5", "group": "GeH₃(O), which leaves", "length_ang": 3.195, "bond_order": 0, "charge": 0.82}, {"atoms": "Si2–O1", "group": "O", "length_ang": 1.596, "bond_order": 0.98, "charge": -1.06, "hydrogen_bonds_accepted": 2}, {"atoms": "Si2–Ge3", "group": "GeH₃", "length_ang": 2.415, "bond_order": 0.86, "charge": 0.08}, {"atoms": "Si2–Ge4", "group": "GeH₃", "length_ang": 2.412, "bond_order": 0.86, "charge": 0.1}, {"atoms": "Si2–O6", "group": "O(Ge)", "length_ang": 1.67, "bond_order": 0.69, "charge": -0.96, "hydrogen_bonds_accepted": 1}]}], "barrier": {"at_25_C_kJ_per_mol": {"ωB97M-V": 36.9, "PBE0-D3(BJ)": 47.4, "r²SCAN-D4": 42.4, "LC-ωPBE-D3(BJ)": 57.9, "ωB97M-V in C-PCM": 34.1}, "range_over_the_methods_kJ_per_mol": 23.8, "that_range_as_percent_of_ωB97M-V's_barrier": 65, "by_ωB97M-V_it_runs": "from the reactants' complex to saddle 1", "its_parts_by_ωB97M-V_kJ_per_mol": {"energy_in_a_vacuum": 20.5, "the_continuum": 10.4, "zero_point_energy": 0.3, "thermal_enthalpy": -2.6, "minus_T_times_entropy": 8.3}, "the_same_rise_by_the_structures'_B3LYP-D4_kJ_per_mol": 50.4}, "rates": [{"celsius": 25, "barrier_by_ωB97M-V_kJ_per_mol": 36.9, "log10_of_the_rate_per_second_with_1_mol_per_L_of_etchant": {"ωB97M-V": 6.3, "PBE0-D3(BJ)": 4.5, "r²SCAN-D4": 5.4, "LC-ωPBE-D3(BJ)": 2.6, "ωB97M-V in C-PCM": 6.8}, "log10_of_the_dilute_rate_constant_from_the_separate_reactants_by_ωB97M-V_L_per_mol_s": 6.6}, {"celsius": 80, "barrier_by_ωB97M-V_kJ_per_mol": 47.3, "log10_of_the_rate_per_second_with_1_mol_per_L_of_etchant": {"ωB97M-V": 5.9, "PBE0-D3(BJ)": 5.0, "r²SCAN-D4": 6.1, "LC-ωPBE-D3(BJ)": 2.5, "ωB97M-V in C-PCM": 7.2}}], "net_reaction": {"about": "That bond's reaction with the neutral reagent, between separate molecules in the continuum with no explicit water, each at 1 mol/L but for water, which is pure. The path's own products may differ from these, as by taking up water. Against eight measured equilibria, ωB97M-V's net reactions are 28 kJ/mol (109%) too favourable for the four in which HF replaces a borate's OH, and 6 (47%) off on average for the rest.", "smiles": "OO + O[Si]([GeH3])([GeH3])[GeH3] >> O + O[Si]([GeH3])([GeH3])[O][GeH3]", "free_energy_at_25_C_kJ_per_mol": {"ωB97M-V": -446.1, "PBE0-D3(BJ)": -423.2, "r²SCAN-D4": -434.9, "LC-ωPBE-D3(BJ)": -439.2, "CCSD(T)": -451.6, "ωB97M-V in C-PCM": -443.7}, "energy_without_thermal_terms_by_ωB97M-V_kJ_per_mol": -460.7}, "other_saddles_or_held_points": {"about": "These are the structures' own B3LYP-D4 energies, with no thermal terms, above the reactants' complex. None is on the paths above.", "list": [{"between": ["the products' complex", "an intermediate with the bond broken and a new group on the centre"], "is_a_saddle": true, "energy_kJ_per_mol": 61.4, "changing_bonds_ang": ["Ge–O 2.82", "O–O 1.62"]}, {"between": ["an intermediate with the bond broken and a new group on the centre", "an adduct"], "is_a_saddle": true, "energy_kJ_per_mol": 61.9, "changing_bonds_ang": ["Si–Ge 3.19"]}, {"between": ["the reactants' complex", "an adduct"], "is_a_saddle": true, "energy_kJ_per_mol": 68.2, "changing_bonds_ang": ["Si–O 2.55", "O–H 1.12", "O–H 1.33"]}]}, "starts_in_the_search": 8983, "series": ["Si–GeH₃, with OH or GeH₃ on the centre, in which what changes is the number of GeH₃ groups on the centre", "Si(OH)–GeH₃, with SiH₃ or GeH₃ on the centre, in which what changes is the number of GeH₃ groups on the centre", "M(OH) with three M′H₃ groups, one of which leaves, in which what changes is the elements M and M′", "Si(GeH₃)₂(OH)–GeH₃ with each etchant"], "structures_ang": {"the separate cluster": ["O -1.601 1.310 -0.637", "Si -0.357 0.302 -0.127", "Ge -1.096 -1.977 -0.010", "Ge 0.245 1.088 2.049", "Ge 1.526 0.444 -1.608", "H -1.980 1.153 -1.516", "H -2.286 -2.132 0.962", "H -1.546 -2.491 -1.396", "H 0.051 -2.884 0.485", "H -0.954 1.015 3.019", "H 0.738 2.549 1.998", "H 1.381 0.213 2.617", "H 2.654 -0.492 -1.122", "H 1.140 0.020 -3.042", "H 2.087 1.881 -1.673"], "the reactants' complex": ["O -0.890 0.106 0.457", "Si 0.682 0.504 0.449", "Ge 1.669 0.182 2.620", "Ge 1.976 -0.815 -1.093", "Ge 1.032 2.809 -0.135", "O -1.417 0.657 -2.635", "O -2.358 0.804 -1.547", "O -1.480 -2.413 -0.027", "O -1.257 -2.049 -2.712", "O -2.201 0.511 2.751", "H -1.349 -0.333 -2.731", "H 0.905 0.966 3.717", "H 3.141 0.654 2.671", "H 1.657 -1.305 3.053", "H 1.731 -2.333 -0.908", "H 1.672 -0.491 -2.574", "H 3.492 -0.579 -0.888", "H 2.532 3.187 -0.093", "H 0.525 3.142 -1.559", "H 0.300 3.769 0.835", "H -1.789 0.571 -0.733", "H -1.272 -1.458 0.217", "H -2.398 -2.553 0.245", "H -1.343 -2.255 -1.744", "H -0.347 -2.297 -2.937", "H -1.710 0.368 1.893", "H -1.500 0.650 3.406"], "saddle 1": ["O -1.286 -1.321 -0.492", "Si -0.257 -0.759 0.718", "Ge -1.218 0.752 2.306", "Ge -0.078 -2.847 1.947", "Ge 2.058 -0.299 0.290", "O -0.461 1.199 -0.658", "O -1.791 1.222 -1.268", "O 0.138 -1.932 -2.910", "O 0.835 0.787 -2.935", "O 0.099 3.703 0.000", "H -1.702 -0.572 -0.975", "H -1.694 0.063 3.610", "H -0.204 1.842 2.721", "H -2.449 1.476 1.710", "H 0.751 -2.689 3.250", "H 0.606 -3.999 1.160", "H -1.452 -3.414 2.396", "H 2.621 -1.184 -0.845", "H 2.867 -0.646 1.565", "H 2.383 1.170 -0.062", "H -2.349 1.619 -0.574", "H 0.442 -1.000 -3.002", "H -0.364 -1.911 -2.072", "H 1.782 0.900 -2.763", "H 0.391 0.976 -2.052", "H 0.441 4.106 -0.811", "H -0.108 2.755 -0.256"], "intermediate 1": ["O 0.610 1.469 0.103", "Si -0.667 0.536 0.703", "Ge -1.948 2.745 0.868", "Ge -0.847 0.174 3.079", "Ge -2.440 -0.394 -0.666", "O 0.179 -1.066 0.394", "O 1.429 -1.252 1.139", "O 2.948 0.118 -0.650", "O 0.516 -2.377 -1.944", "O 2.775 -1.282 -2.948", "H 1.417 0.999 -0.196", "H -1.235 3.860 1.710", "H -2.197 3.484 -0.494", "H -3.383 2.730 1.497", "H -2.302 0.432 3.553", "H 0.019 1.177 3.888", "H -0.471 -1.236 3.613", "H -2.431 0.249 -2.079", "H -2.497 -1.928 -0.899", "H -3.810 -0.007 -0.049", "H 2.096 -0.838 0.535", "H 2.982 -0.336 -1.533", "H 3.842 0.439 -0.462", "H 0.580 -3.316 -1.715", "H 0.372 -1.907 -1.080", "H 1.937 -1.727 -2.654", "H 2.523 -0.746 -3.715"], "saddle 2": ["O 0.185 0.591 1.645", "Si -0.744 0.683 0.183", "Ge -2.227 2.502 0.705", "Ge 1.047 1.513 -1.214", "Ge -2.106 0.026 -1.932", "O -1.410 -0.908 0.328", "O -1.150 -1.653 1.736", "O 2.824 0.028 1.611", "O 2.589 -1.928 -0.283", "O 0.635 -3.501 0.788", "H -0.129 -0.195 2.146", "H -2.686 3.282 -0.553", "H -3.529 2.002 1.388", "H -1.627 3.560 1.671", "H 0.511 2.529 -2.255", "H 1.721 0.391 -2.051", "H 2.205 2.232 -0.468", "H -1.578 -1.186 -2.761", "H -3.624 -0.276 -1.738", "H -2.099 1.204 -2.965", "H -0.522 -2.350 1.411", "H 1.867 0.297 1.637", "H 3.283 0.796 1.236", "H 2.720 -1.206 0.384", "H 2.264 -1.468 -1.073", "H 1.341 -2.952 0.358", "H 0.242 -4.013 0.066"], "the products' complex": ["O 0.146 0.191 1.569", "Si -0.390 0.869 0.228", "Ge 1.411 1.915 -0.994", "Ge -2.078 2.534 0.672", "Ge -1.964 -0.075 -2.387", "O -1.072 -0.251 -0.806", "O -0.521 -2.190 2.449", "O 2.694 -0.444 1.598", "O 2.476 -2.363 -0.434", "O -0.294 -2.854 -0.245", "H -0.279 -1.258 2.145", "H 2.277 0.889 -1.768", "H 0.924 2.944 -2.046", "H 2.383 2.687 -0.065", "H -1.537 3.680 1.563", "H -3.313 1.956 1.411", "H -2.619 3.209 -0.613", "H -1.930 -1.482 -2.993", "H -3.387 0.394 -2.047", "H -1.199 0.958 -3.228", "H 0.222 -2.475 3.002", "H 1.724 -0.164 1.603", "H 3.180 0.344 1.313", "H 1.514 -2.569 -0.398", "H 2.601 -1.680 0.264", "H -0.593 -1.960 -0.527", "H -0.375 -2.802 0.736"]}, "run_times": ["search by a learned potential (OrbMol-v2) plus a model of solvation (27 atoms): 942 s on 32 vCPUs (AMD EPYC).", "convergence of saddles, with the descents to their ends, by B3LYP-D4 in C-PCM water, in PySCF, 5 runs (27 atoms): 671 to 1,081 s each on 16 vCPUs (AMD EPYC, Intel Xeon).", "relaxation of the lowest candidates by B3LYP-D4 in C-PCM water, in PySCF, 3 runs (27 atoms): 542 to 720 s each on 16 vCPUs (AMD EPYC).", "vibrations by B3LYP-D4 in C-PCM water, in PySCF, 5 runs (27 atoms): 742 to 925 s each on 32 vCPUs (AMD EPYC, Intel Xeon).", "search by a learned potential (OrbMol-v2) plus a model of solvation, 3 runs (12 to 16 atoms): 23 to 329 s each on 16 vCPUs (AMD EPYC).", "relaxation of the lowest candidates by B3LYP-D4 in C-PCM water, in PySCF, 2 runs (15 to 16 atoms): 36 to 422 s each on 8 vCPUs (AMD EPYC).", "vibrations by B3LYP-D4 in C-PCM water, in PySCF, 2 runs (15 to 16 atoms): 199 to 282 s each on 16 vCPUs (AMD EPYC, Intel Xeon).", "relaxation of the lowest candidates by B3LYP-D4 in C-PCM water, in PySCF, 3 runs (3 to 12 atoms): 17 to 139 s each on 4 vCPUs (AMD EPYC).", "vibrations by B3LYP-D4 in C-PCM water, in PySCF, 3 runs (3 to 12 atoms): 7 to 170 s each on 4 vCPUs (AMD EPYC).", "search by a learned potential (OrbMol-v2) plus a model of solvation, 2 runs (3 to 4 atoms): 10 to 60 s each on 4 vCPUs (AMD EPYC).", "def2-TZVPD single points in PySCF, in four functionals in SMD water, and in ωB97M-V also in C-PCM and a vacuum, 5 runs (27 atoms): 547 to 787 s each on 8 vCPUs (AMD EPYC).", "def2-TZVPD single points in PySCF, in four functionals in SMD water, and in ωB97M-V also in C-PCM and a vacuum, 5 runs (3 to 16 atoms): 18 to 400 s each on 4 vCPUs (AMD EPYC, Intel Xeon)."]}